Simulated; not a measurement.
{"title": "Ga(CH₃)₃(g) + H* → Ga(CH₃)₂* + CH₄(g), at a surface P atom on H-covered InP(001)-2×2", "sort": "exchange with a surface group", "process": "epitaxy on InP from the vapour, or its doping, pretreatment or contamination", "equation": "Ga(CH₃)₃(g) + H* → Ga(CH₃)₂* + CH₄(g)", "surface": "H-covered InP(001)-2×2: rows of P dimers. One atom of each dimer bears H. The site is a surface P atom. In the equation, * marks a group on the surface.", "molecules": ["trimethylgallium"], "series": [{"series": "exchange with a surface group, as the reaction changes (crystal: InP; face: (001)-2×2; cover of the other sites: H; at a surface P atom)", "what_changes": "the reaction", "here": "Ga(CH₃)₃(g) + H* → Ga(CH₃)₂* + CH₄(g)"}, {"series": "exchange with a surface group, as the crystal changes (reaction: Ga(CH₃)₃(g) + H* → Ga(CH₃)₂* + CH₄(g); face: (001)-2×2; cover of the other sites: H; at a surface P atom)", "what_changes": "the crystal", "here": "InP"}], "method": {"slab": "The slab has 7 atomic layers, and was built at the bulk's r²SCAN+rVV10 lattice constants. Its lowest two layers are held, as is the underside's ending of H on three dangling bonds in four. The top's reconstruction and cover were chosen, and weren't tested against others. For this record DFT relaxed all but the 28 held atoms of the slab's 72 (In₂₄P₃₂H₁₆), in a periodic cell of 11.77 by 11.77 Å at 90° (1.39 nm²) that is 27.5 Å high.", "dft": "Plane-wave PAW DFT in our DFT code, with a cutoff of 510 eV (around which the plane waves fade out), a 2×2 mesh of k-points shifted from Γ by 0.5 and 0.5 of a step, Gaussian smearing of 0.02 eV and a dipole correction. Each gas is one molecule in a box, at the same cutoff. Structures were converged on r²SCAN+rVV10's own forces, to 0.03 eV/Å unless a doubt says otherwise, by our optimiser, in which a learned potential only chooses the next point. Each energy is then a single point with a search for lower electronic states, magnetic ones included. The values in HSE06-D3(BJ), rev-vdW-DF2, RPBE and ωB97M-V are such single points on r²SCAN+rVV10's structures, and not those methods' own minima or saddles. RPBE has no dispersion term, so can put a state that dispersion binds, as it does a large adsorbed molecule, far too high.", "search": "Paths were searched with the potential PET-MAD (PET-MAD-S 1.6, learned from r²SCAN without spin), with D3(BJ) added. From 1 choice of reacting atoms it relaxed 139 poses with the bonds half made, tried to climb from 17 of them to saddles, and drove the bonds from 10 other starts, and found 11 paths, repeats included. 3 of the lowest paths were then tried in DFT. The record gives one that runs downhill from the gas if there is one, and otherwise the lowest, preferring those without side reactions. Each saddle has a negative curvature in DFT, and was followed down on both sides. A lower path, or another reaction altogether, may exist. Any barrier between the gas and the path's start wasn't searched for in DFT.", "zero_point_terms": "They are harmonic, from the vibrations of 18 atoms at and around the reacting bonds, with all the others held. Each is for r²SCAN+rVV10's own states, and needn't suit a method whose value is between others.", "warnings": "The optimiser's points go through the program's interface for dynamics, which can warn of a trajectory's energy whenever the search jumps to an unrelated structure. A real change of electronic state at a given structure shows against its single point, and is then listed as a doubt."}, "known_errors": ["This sort of step hasn't been checked against measurements. Where 17 of our saddles' energies from the gas were set against experiments, mostly for small molecules on silicon and metals, r²SCAN+rVV10 was off by 0.38 eV on average (70% of their mean size), and too low in 16. On the same structures the error was 0.30 eV (55%) in rev-vdW-DF2, 0.28 eV (51%) in RPBE.", "In 94 random steps of this kind, a second search with two to four times the tries found a path more than 0.1 eV lower, or one with no barrier, in 6, where barriers averaged 1.0 eV. Six slower ones hadn't ended, and neither search can find a mechanism that wasn't among its routes.", "On our structures, mostly of non-metals, VASP's single points repeated 133 of r²SCAN+rVV10's barriers to 0.008 eV on average (1% of their mean size), and 159 reaction energies to 0.012 eV (1%). A finer k-mesh moved such values by under 0.01 eV on average (under 1%), and by 0.17 eV at most.", "Energies are electronic ones, extrapolated to no smearing, with no zero-point, thermal or entropy terms and no spin–orbit coupling. They hold for this slab and coverage, and the slab's size wasn't varied for this case."], "reacting_bonds": {"site_and_mechanism": "the molecule's C atom bonds to the surface group's H atom, and the rest of the molecule stays on the surface", "bonds_to_form": ["C74–H71"], "bonds_to_break": ["Ga73–C74", "P4–H71"], "pairs_that_the_search_drew_together": ["Ga73–P4"]}, "outcome": "One saddle was found on the path.", "values": [{"quantity": "barrier", "definition": "The energy of the saddle less that of the path's start.", "eV": {"r²SCAN+rVV10": 0.96, "HSE06-D3(BJ)": 1.01, "rev-vdW-DF2": 0.91, "RPBE": 0.77, "ωB97M-V": 1.27}, "agreement": "The slab's 4 methods with dispersion span 0.36 eV, or 38% of r²SCAN+rVV10's value.", "zero_point_term_to_add_eV": {"r²SCAN+rVV10": -0.06}}, {"quantity": "saddle's energy from the gas", "definition": "The energy of the saddle less that of the reactants apart. It's negative where the saddle lies below the gas's level.", "eV": {"r²SCAN+rVV10": 0.0, "HSE06-D3(BJ)": -0.1, "rev-vdW-DF2": 0.09, "RPBE": 0.78, "ωB97M-V": 0.32}, "agreement": "The slab's 4 methods with dispersion disagree on the sign, and span 0.42 eV.", "zero_point_term_to_add_eV": {"r²SCAN+rVV10": -0.02}}, {"quantity": "reverse barrier", "definition": "The energy of the saddle less that of the path's end.", "eV": {"r²SCAN+rVV10": 1.28, "HSE06-D3(BJ)": 1.3, "rev-vdW-DF2": 1.27, "RPBE": 1.28, "ωB97M-V": 1.52}, "agreement": "The slab's 4 methods with dispersion span 0.25 eV, or 20% of r²SCAN+rVV10's value.", "zero_point_term_to_add_eV": {"r²SCAN+rVV10": -0.13}}, {"quantity": "adsorption energy", "definition": "The energy of the path's start less that of the reactants apart. It's negative where the gas binds, before it reacts. Only places near the reacting sites were searched.", "eV": {"r²SCAN+rVV10": -0.96, "HSE06-D3(BJ)": -1.1, "rev-vdW-DF2": -0.81, "RPBE": 0.01, "ωB97M-V": -0.96}, "agreement": "The slab's 4 methods with dispersion agree on the sign, and span 0.29 eV, or 30% of r²SCAN+rVV10's value.", "zero_point_term_to_add_eV": {"r²SCAN+rVV10": 0.04}}, {"quantity": "reaction energy", "definition": "The energy of the products apart less that of the reactants apart. It's negative where the step releases energy. The surface after was relaxed from this path's end, and may not be in its lowest form.", "eV": {"r²SCAN+rVV10": -1.07, "HSE06-D3(BJ)": -1.19, "rev-vdW-DF2": -1.02, "RPBE": -0.61, "ωB97M-V": -0.99}, "agreement": "The slab's 4 methods with dispersion agree on the sign, and span 0.20 eV, or 19% of r²SCAN+rVV10's value. RPBE, without dispersion, has the same sign as r²SCAN+rVV10.", "zero_point_term_to_add_eV": {"r²SCAN+rVV10": 0.06}}, {"quantity": "reaction energy to the lowest product found", "definition": "The same equation's energy, to the lowest product of a separate search over sites and conformers, which a learned potential proposed and DFT relaxed. No path to that product was calculated. This case's series take this value. In it P4 is bonded to P5, Ga73, In14 and In12; P5 is bonded to P4, Ga73, In16 and In13; Ga73 is bonded to C82, C78, P4 and P5.", "eV": {"r²SCAN+rVV10": -1.43, "HSE06-D3(BJ)": -1.55, "rev-vdW-DF2": -1.33, "RPBE": -0.94, "ωB97M-V": -1.3}, "agreement": "The slab's 4 methods with dispersion agree on the sign, and span 0.25 eV, or 17% of r²SCAN+rVV10's value. RPBE, without dispersion, has the same sign as r²SCAN+rVV10."}, {"quantity": "reaction energy before anything leaves", "definition": "The energy of the path's end less that of the reactants apart.", "eV": {"r²SCAN+rVV10": -1.27, "HSE06-D3(BJ)": -1.39, "rev-vdW-DF2": -1.18, "RPBE": -0.5, "ωB97M-V": -1.2}, "agreement": "The slab's 4 methods with dispersion agree on the sign, and span 0.21 eV, or 17% of r²SCAN+rVV10's value. RPBE, without dispersion, has the same sign as r²SCAN+rVV10.", "zero_point_term_to_add_eV": {"r²SCAN+rVV10": 0.11}}, {"quantity": "desorption energy of what leaves", "definition": "The energy of the products apart less that of the path's end. It includes the surface's relaxation afterwards, and no barrier to it was searched for.", "eV": {"r²SCAN+rVV10": 0.2, "HSE06-D3(BJ)": 0.21, "rev-vdW-DF2": 0.16, "RPBE": -0.1, "ωB97M-V": 0.22}, "agreement": "The slab's 4 methods with dispersion agree on the sign, and span 0.06 eV, or 30% of r²SCAN+rVV10's value. RPBE, without dispersion, has the opposite sign to r²SCAN+rVV10.", "zero_point_term_to_add_eV": {"r²SCAN+rVV10": -0.04}}], "rate_constants": {"about": "log₁₀ of rates in s⁻¹ over one saddle at one site, by harmonic transition-state theory. Each takes its method's energies, and r²SCAN+rVV10's quantum vibrations of the atoms that the zero-point terms cover, with those under 50 cm⁻¹ raised to that. The spread is that of the methods with dispersion. It isn't the whole error, since tunnelling, other paths, anharmonic motion and the other atoms' entropy are left out. None is given where a barrier is too low for the theory, or from a molecule that the method binds by under 3kT. They haven't been checked against measurements, and aren't rates of growth or etching.", "tables": [{"of": "From the gas over the saddle. It's for a free site and an ideal gas at 1 Torr, and holds while adsorbed molecules mostly desorb again. None is given where they would mostly fill the site.", "rates": [{"celsius": 400, "log10_per_second": {"r²SCAN+rVV10": 0.1, "HSE06-D3(BJ)": 0.9, "rev-vdW-DF2": -0.5, "RPBE": -5.7, "ωB97M-V": -2.2}, "spread_in_decades": 3.1}, {"celsius": 550, "log10_per_second": {"r²SCAN+rVV10": 0.2, "HSE06-D3(BJ)": 0.8, "rev-vdW-DF2": -0.3, "RPBE": -4.5, "ωB97M-V": -1.7}, "spread_in_decades": 2.5}, {"celsius": 700, "log10_per_second": {"r²SCAN+rVV10": 0.3, "HSE06-D3(BJ)": 0.8, "rev-vdW-DF2": -0.1, "RPBE": -3.7, "ωB97M-V": -1.3}, "spread_in_decades": 2.1}]}, {"of": "From the path's start over the saddle. The molecule can desorb instead, so this doesn't rank gases by how readily they react.", "rates": [{"celsius": 400, "log10_per_second": {"r²SCAN+rVV10": 5.8, "HSE06-D3(BJ)": 5.5, "rev-vdW-DF2": 6.2, "RPBE": null, "ωB97M-V": 3.5}, "spread_in_decades": 2.7}, {"celsius": 550, "log10_per_second": {"r²SCAN+rVV10": 7.1, "HSE06-D3(BJ)": 6.8, "rev-vdW-DF2": 7.4, "RPBE": null, "ωB97M-V": 5.2}, "spread_in_decades": 2.2}, {"celsius": 700, "log10_per_second": {"r²SCAN+rVV10": 8.0, "HSE06-D3(BJ)": 7.7, "rev-vdW-DF2": 8.2, "RPBE": null, "ωB97M-V": 6.3}, "spread_in_decades": 1.9}]}, {"of": "Backwards from the path's end over the saddle. The molecule can desorb instead, so this doesn't rank gases by how readily they react.", "rates": [{"celsius": 400, "log10_per_second": {"r²SCAN+rVV10": null, "HSE06-D3(BJ)": null, "rev-vdW-DF2": null, "RPBE": null, "ωB97M-V": 0.4}}]}]}, "states": {"about": "All of these are r²SCAN+rVV10's, unless a key names another method. An atom's number is its place in the cell, and a bonded neighbour is any atom within about 1.3 times the sum of the covalent radii, which at a saddle can be a mere contact. Energies count from the surface before the step, with any arriving gas far away. An imaginary wavenumber is from DFT's curvature along a direction that the optimiser's model gave, so its size is a lower limit. Stiff vibrations are the harmonic ones above 1300 cm⁻¹, of the atoms around the reacting bonds alone. Bader's charges are left out where their basins were doubtful, and on a slab with covalent bonds between like atoms, where their signs can mislead. Löwdin's are on another scale, and are too positive by the electrons that their orbitals miss, as their mean shows. A slab's gap and edges are those of the whole thin slab at its k-points, surface states and underside included, so they aren't the material's own. Those points omit Γ, so they can overstate even the slab's gap, and serve only to compare states. Where a molecule has no bound empty level, its LUMO is a state of its box. The dipole is the whole cell's, and is positive where its positive end is on top.", "in_order": [{"state": "the surface before the step", "is": "a minimum", "lengths_Å": {"P4–H71": 1.42}, "stiff_vibrations_per_cm": [2394], "bonded_neighbours_Å": {"P4": "H71 1.42, P5 2.24, In14 2.64, In12 2.64", "H71": "P4 1.42"}, "loewdin_charges_e": {"P4": 0.06, "H71": 0.06, "mean of all atoms": 0.03}, "gap_eV": {"r²SCAN+rVV10": 1.47, "HSE06-D3(BJ)": 1.91}, "band_edges_from_the_vacuum_eV": {"r²SCAN+rVV10": {"highest_filled": -5.06, "lowest_empty": -3.59}, "HSE06-D3(BJ)": {"highest_filled": -5.31, "lowest_empty": -3.4}}, "dipole_e_Å": -0.2}, {"state": "the arriving gas", "is": "a molecule of GaC₃H₉", "lengths_Å": {"Ga73–C74": 1.96}, "bonded_neighbours_Å": {"Ga73": "C78 1.96, C74 1.96, C82 1.96", "C74": "H76 1.09, H77 1.09, H75 1.09, Ga73 1.96"}, "loewdin_charges_e": {"Ga73": 0.96, "C74": -0.8, "mean of all atoms": 0.03}, "homo_lumo_gap_eV": {"r²SCAN+rVV10": 5.45, "HSE06-D3(BJ)": 6.18}}, {"state": "the path's start", "is": "a minimum", "energy_eV": -0.96, "lengths_Å": {"C74–H71": 3.6, "Ga73–C74": 1.97, "P4–H71": 1.42, "Ga73–P4": 4.2}, "bonded_neighbours_Å": {"P4": "H71 1.42, P5 2.23, In14 2.64, In12 2.65", "H71": "P4 1.42", "Ga73": "C74 1.97, C82 1.98, C78 2.01, P5 2.53", "C74": "H77 1.09, H76 1.09, H75 1.09, Ga73 1.97"}, "loewdin_charges_e": {"P4": 0.06, "H71": 0.07, "Ga73": 0.69, "C74": -0.77, "mean of all atoms": 0.03}, "gap_eV": {"r²SCAN+rVV10": 1.51, "HSE06-D3(BJ)": 1.96}, "dipole_e_Å": -0.44, "other_bonds_since_the_reactants": "P5–Ga73 formed"}, {"state": "the saddle", "is": "a saddle", "energy_eV": 0.0, "lengths_Å": {"C74–H71": 1.49, "Ga73–C74": 2.16, "P4–H71": 1.66, "Ga73–P4": 3.38}, "angles_deg": {"Ga73–C74–H71": 74, "P4–H71–C74": 166}, "imaginary_wavenumber_per_cm": 1010, "bonded_neighbours_Å": {"P4": "H71 1.66, P5 2.22, In12 2.60, In14 2.61", "H71": "P4 1.66", "Ga73": "C82 1.97, C78 1.97, C74 2.16, P5 2.46", "C74": "H76 1.09, H77 1.09, H75 1.10, Ga73 2.16"}, "loewdin_charges_e": {"P4": -0.11, "H71": 0.16, "Ga73": 0.7, "C74": -0.75, "mean of all atoms": 0.03}, "gap_eV": {"r²SCAN+rVV10": 1.47, "HSE06-D3(BJ)": 1.92}, "dipole_e_Å": -0.2, "other_bonds_since_the_reactants": "P5–Ga73 formed"}, {"state": "the path's end", "is": "a minimum", "energy_eV": -1.27, "lengths_Å": {"C74–H71": 1.09, "Ga73–C74": 3.14, "P4–H71": 3.2, "Ga73–P4": 3.71}, "bonded_neighbours_Å": {"P4": "P5 2.23, In14 2.58, In12 2.59", "H71": "C74 1.09", "Ga73": "C82 1.94, C78 1.96, P5 2.31", "C74": "H77 1.09, H76 1.09, H71 1.09, H75 1.09"}, "loewdin_charges_e": {"P4": -0.24, "H71": 0.2, "Ga73": 0.73, "C74": -0.64, "mean of all atoms": 0.03}, "gap_eV": {"r²SCAN+rVV10": 1.44, "HSE06-D3(BJ)": 1.87}, "dipole_e_Å": 0.09, "other_bonds_since_the_reactants": "P5–Ga73 formed"}, {"state": "the surface after the step", "is": "a minimum", "lengths_Å": {"Ga73–P4": 3.74}, "bonded_neighbours_Å": {"P4": "P5 2.22, In14 2.58, In12 2.59", "Ga73": "C82 1.94, C78 1.96, P5 2.30"}, "loewdin_charges_e": {"P4": -0.23, "Ga73": 0.73, "mean of all atoms": 0.03}, "gap_eV": {"r²SCAN+rVV10": 1.45, "HSE06-D3(BJ)": 1.88}, "band_edges_from_the_vacuum_eV": {"r²SCAN+rVV10": {"highest_filled": -4.75, "lowest_empty": -3.3}, "HSE06-D3(BJ)": {"highest_filled": -4.99, "lowest_empty": -3.12}}, "dipole_e_Å": 0.02, "other_bonds_since_the_reactants": "P5–Ga73 formed"}, {"state": "the leaving gas", "is": "a molecule of CH₄", "lengths_Å": {"C74–H71": 1.09}, "bonded_neighbours_Å": {"H71": "C74 1.09", "C74": "H76 1.09, H71 1.09, H75 1.09, H77 1.09"}, "loewdin_charges_e": {"H71": 0.21, "C74": -0.65, "mean of all atoms": 0.04}, "homo_lumo_gap_eV": {"r²SCAN+rVV10": 9.73, "HSE06-D3(BJ)": 10.18}}]}, "structures": {"about": "Positions in Å of the reacting groups and the atoms that hold them, with the vacuum along +z. The slab is periodic in its plane, so two bonded atoms may be printed a cell apart. The minima and saddles are r²SCAN+rVV10's.", "the path's start": "P4 6.67 5.20 15.46; P5 5.10 6.76 15.64; In12 5.68 3.04 14.29; In14 8.82 6.21 14.28; H71 6.93 4.94 16.83; Ga73 4.05 7.44 17.84; C74 4.13 5.79 18.92; H75 3.50 5.88 19.81; H76 3.79 4.92 18.36; H77 5.15 5.59 19.27; C78 2.30 7.90 16.97; H79 1.66 8.43 17.68; H80 2.46 8.57 16.11; H81 1.74 7.02 16.63; C82 5.13 9.03 18.33; H83 4.75 9.49 19.24; H84 6.18 8.76 18.51; H85 5.10 9.79 17.54", "the saddle": "P4 6.72 5.15 15.60; P5 5.15 6.72 15.61; In12 5.73 3.11 14.32; In14 8.77 6.16 14.33; H71 6.37 5.10 17.22; Ga73 5.07 6.77 18.06; C74 5.82 4.81 18.58; H75 5.39 5.12 19.55; H76 5.27 3.92 18.26; H77 6.85 4.53 18.83; C78 3.18 6.81 18.61; H79 3.08 6.70 19.69; H80 2.72 7.76 18.33; H81 2.61 6.00 18.13; C82 6.41 8.07 18.66; H83 6.51 8.04 19.75; H84 7.39 7.87 18.23; H85 6.12 9.09 18.39", "the path's end": "P4 6.80 5.08 15.81; P5 5.22 6.63 15.54; In12 5.79 3.18 14.37; In14 8.69 6.08 14.36; H71 4.54 4.82 18.05; Ga73 4.73 7.60 17.57; C74 3.84 4.89 18.88; H75 3.13 5.71 18.73; H76 3.27 3.96 18.94; H77 4.38 5.05 19.81; C78 3.05 8.60 17.45; H79 2.84 9.21 18.33; H80 3.10 9.26 16.58; H81 2.21 7.92 17.29; C82 6.06 7.57 18.99; H83 5.60 7.61 19.97; H84 6.69 6.69 18.91; H85 6.70 8.45 18.89"}, "run_times": ["relaxations with the learned potential PET-MAD and D3(BJ) (72 atoms): 21 s on 8 vCPUs (AMD EPYC).", "search for the step's paths with the learned potential PET-MAD and D3(BJ), 2 runs (85 atoms): 1,195 to 1,366 s each on 16 vCPUs (AMD EPYC).", "r²SCAN+rVV10 relaxation in our DFT code, with the learned potential PET-MAD choosing the steps, 10 runs (72 to 85 atoms): 38 to 188 s each on 16 vCPUs (AMD EPYC, Intel Xeon, Intel Xeon 6975P-C).", "r²SCAN+rVV10 single point in our DFT code, with a search for lower electronic states, 13 runs (72 to 85 atoms): 74 to 344 s each on 16 vCPUs (AMD EPYC, Intel Xeon).", "r²SCAN+rVV10 relaxation of a molecule in our DFT code, with the learned potential PET-MAD choosing the steps, 2 runs (5 to 13 atoms): 19 to 24 s each on 8 vCPUs (AMD EPYC, AMD EPYC 9755).", "r²SCAN+rVV10 single point of a molecule in our DFT code, with a search for lower electronic states, 2 runs (5 to 13 atoms): 30 s each on 8 vCPUs (AMD EPYC, AMD EPYC 9755).", "r²SCAN+rVV10 search for saddles and their ends in our DFT code, with the learned potential PET-MAD choosing the steps (85 atoms): 714 s on 16 vCPUs (AMD EPYC).", "search for the lowest product with the learned potential PET-MAD and D3(BJ), 2 runs (85 atoms): 182 to 256 s each on 16 vCPUs (AMD EPYC).", "rev-vdW-DF2 single point in our DFT code, with a search for lower electronic states, 3 runs (72 to 80 atoms): 45 to 139 s each on 16 vCPUs (AMD EPYC, Intel Xeon).", "RPBE single point in our DFT code, with a search for lower electronic states, 3 runs (72 to 80 atoms): 36 to 95 s each on 16 vCPUs (AMD EPYC).", "HSE06-D3(BJ) single point in our DFT code, with a search for lower electronic states, 2 runs (80 atoms): 22 to 23 s each on one H100.", "ωB97M-V single point in our DFT code, with a search for lower electronic states, 2 runs (80 atoms): 60 s each on one H100.", "rev-vdW-DF2 single point of a molecule in our DFT code, with a search for lower electronic states, 2 runs (5 to 13 atoms): 15 to 19 s each on 8 vCPUs (AMD EPYC, AMD EPYC 9755).", "RPBE single point of a molecule in our DFT code, with a search for lower electronic states, 2 runs (5 to 13 atoms): 14 s each on 8 vCPUs (AMD EPYC, AMD EPYC 9755).", "HSE06-D3(BJ) single point of a molecule in our DFT code, with a search for lower electronic states, 2 runs (5 to 13 atoms): 20 to 25 s each on 8 vCPUs (AMD EPYC, AMD EPYC 9755).", "ωB97M-V single point of a molecule in our DFT code, with a search for lower electronic states, 2 runs (5 to 13 atoms): 55 to 57 s each on 8 vCPUs (AMD EPYC, AMD EPYC 9755).", "HSE06-D3(BJ) single point in our DFT code, with a search for lower electronic states (72 atoms): 21 s on one H200.", "ωB97M-V single point in our DFT code, with a search for lower electronic states (72 atoms): 55 s on one H200.", "rev-vdW-DF2 single points on 4 structures in our DFT code, with a search for lower electronic states (85 atoms): 241 s on 16 vCPUs (AMD EPYC).", "RPBE single points on 4 structures in our DFT code, with a search for lower electronic states (85 atoms): 199 s on 16 vCPUs (AMD EPYC).", "HSE06-D3(BJ) single points on 4 structures in our DFT code, with a search for lower electronic states (85 atoms): 4,619 s on 16 vCPUs (Intel Xeon).", "ωB97M-V single points on 4 structures in our DFT code, with a search for lower electronic states (85 atoms): 12,236 s on 16 vCPUs (Intel Xeon).", "r²SCAN+rVV10 force constants by finite differences in our DFT code, 5 runs (72 to 85 atoms): 269 to 1,745 s each on 16 vCPUs (AMD EPYC, Intel Xeon).", "r²SCAN+rVV10 force constants by finite differences in our DFT code, 2 runs (5 to 13 atoms): 113 to 217 s each on 8 vCPUs (AMD EPYC, AMD EPYC 9755)."]}